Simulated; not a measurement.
{"defect": "a dangling bond on Si, backed by three N", "passivant": "B in place of the Si", "place": "1.0 Å into the amorphous Si₃N₄ from interface 2, the N face, (000-1), of GaN under Si₃N₄", "stack": "Si₃N₄ on the polar faces of GaN", "series": ["one dangling bond's passivants (at H168, a dangling bond on Si, backed by three N) in a stack of Si₃N₄ on the polar faces of GaN, by the passivant", "B in place of the Si on the dangling bonds in a stack of Si₃N₄ on the polar faces of GaN", "B in place of the X (X is the site's own atom), at the dangling bond that H168 leaves in a stack of Si₃N₄ on the polar faces of Al₀.₂₅Ga₀.₇₅N, and in stacks of the same bonding, by the channel's share of Al"], "model": "The clean cell has 292 atoms and is 11.5 × 11.5 Å in the plane. It repeats 12 Å of GaN and 11 Å of amorphous Si₃N₄, with no vacuum. In the plane the GaN has r²SCAN's lattice constant (a = 3.184 Å). The film is one small network of about 3.0 g/cm³, which stands in for the glass. 10% of its atoms are H, which its band edges and permittivity leave out. Interface 1 has 13 Ga–N bonds to the film. Interface 2 has seven N–Si bonds to the film, with three threefold N atoms left unbonded to it. Both faces' bonding was chosen by counting electrons, to fill every bond and to offset the crystal's polarisation. In r²SCAN the highest filled level, which lies mostly on N in the film, is 0.4 eV over the channel's valence edge. The cell has one twofold N atom, five fourfold N atoms and one fivefold Si atom. The cell is one of 48 networks that were annealed by switching bonds under a model of springs, with 21 H atoms on chosen sorts of site. The learned potential PET-MAD relaxed the lowest, and r²SCAN chose among eight for a low energy, a clean gap, a small field in the channel and a usual density. The cell was aged until 47 anneals and pushes with PET-MAD proposed nothing that r²SCAN put 0.01 eV lower. r²SCAN then relaxed its atoms and its period. A real interface has many local structures, and this is only one.", "method": "Plane-wave PAW DFT in our DFT code, with waves that fade out about a cutoff of 510 eV and end at 561, the one k-point (¼, ¼, ¼) and 0.01 eV of Gaussian smearing. The meta-GGA r²SCAN and the screened hybrid HSE06 each relaxed all the atoms, at a fixed lattice. The learned potential PET-MAD, which knows no charge, relaxed 12 starts of the bare defect and 15 with the passivant, and proposed their forms. Rough neutral single points, and then the relaxed states' orbitals, suggested which charges could be stable with the Fermi level between about 0.0 and 4.8 eV on HSE06's scale below. No charge past ±4 was tried, nor past ±2 in a cell that differs from the clean one only by an O atom or an added H. r²SCAN relaxed the likeliest forms, and any that were built by rule, with the charge +1, 0 or −1 when bare and +2, +1, 0 or −2 with the passivant. HSE06 relaxed the lowest of them, and further starts. Each charge's lowest state was then solved again with a free spin and a search for lower electronic states. A charge counts only if it stays at the defect, and its periodic images are removed by this study's own solution of Komsa and Pasquarello's model for layered dielectrics. The single points are only of the charges that HSE06 holds. So small a cell can't show a shallow level. A layer's band edges are calculated apart, in the same functional on a k-mesh, and lined up by the potential at its inner atoms. They are the bulk material's, and lack a thin layer's confinement, though a monolayer's are those of the lone sheet. A crystal's have r²SCAN's shift from spin–orbit coupling, which nothing else has, and a glass's lie in the tails of its bands. No energy has vibrations or temperature.", "known_errors": "Against 10 measured activation energies of H₂'s reaction with dangling bonds and of the H's loss, with zero-point terms, HSE06 was 0.35 eV off on average (16% of their size). That missed our marks, but beat predicting no change between like cases. The others' mean misses were: HISS 0.36 eV (17%), r²SCAN 0.39 eV (18%). At the Si and Ge of a channel, its barriers counted from H₂ in the gas were on average 0.33 eV too low (21%), and its energies to free an H atom 0.48 eV too high (18%). Some of the measured barriers count from H₂ dissolved in the oxide, which could move that first error by 0.1 eV (6%) either way. Those are all in Si, SiGe, SiC or SiO₂, and no other material's, passivant's or step's energy was checked. r²SCAN's anharmonic X–H stretches were on average 2.6% from 12 measured ones, some of them on free surfaces. That failed our check, as it did no better between like cases than predicting no change. Against 10 measured levels of dangling bonds at Si and SiC under SiO₂, HSE06 was 0.58 eV off on average (28% of the gap). That failed our check, as it did no better between like cases than predicting no change. On Si its +1/0 levels were on average 0.31 eV too low (28%), and its 0/−1 levels 0.13 eV too high (12%). On SiC those of a C adatom over a second-layer C, which may not be the measured centre, were 2.01 eV too high (62%). On the hollow site, which was tried afterwards, its +1/0 level was 0.43 eV too low (13%), and its 0/−1 level 0.92 eV too high (28%). Against 46 measured levels of main-group defects in bulk crystals, placed in the middle of such stacks' channels, HSE06 gave a value for 43, and was 0.13 eV off on average (7% of the gap). That missed our marks, but beat predicting no change between like cases. Against 24 measured levels of transition metals placed likewise, HSE06 was 0.18 eV off on average (13% of the gap). That passed our check. Against 9 measured levels in insulators, which are less surely assigned, HSE06 gave a value for 7, and was 0.54 eV off on average (8% of the insulator's calculated gap), mostly too low. That missed our marks, but beat predicting no change between like cases. Against 36 measured valence offsets at insulators, HSE06 was 0.73 eV off on average (36% of their size), mostly too low. That missed our marks, but beat predicting no change between like cases. HSE06's isotropic hyperfine couplings were a median of 22% from 9 measured ones. That missed our marks, but beat predicting no change between like cases. This stack's HSE06 barrier for holes from amorphous Si₃N₄ into GaN, at its (0001) face, is 0.10 eV (23%) over the median of 4 laboratories' measurements, which span 1.6 eV. This stack's HSE06 barrier for holes from GaN into amorphous Si₃N₄, at its (000-1) face, is 0.51 eV (11% of the latter layer's calculated gap) under the median of 2 laboratories' measurements. At the nitride's K centre (a dangling bond on Si with three N behind it), HSE06 had the neutral's spin on that Si, as measured, at 6 of 6 sites, and the measured negative U at 2 of 6 sites (with no value at 1). The mean of its two levels was 1.22 eV too low (27% of the gap). This is no independent check. A 4×4 k-mesh moved r²SCAN's formation energies of seven defects by up to 0.03 eV (about 1%) in a stack on Si that is 12 Å wide, and a Si vacancy's by 0.18 eV (about 5%) in one of 11 Å. The search for forms had one round unless the method says two, and it can miss a lower one, above all in a glass. After one round, a harder search put some charge over 0.1 eV lower in r²SCAN in 18 of 70 random defects, by 0.55 eV on average (19% of those formation energies) and up to 1.3. After two, a third round did so in 8 of 50 others, by 0.47 eV on average (23% of those formation energies) and up to 1.0. A state with fewer than two unpaired electrons had our DFT code's light search for lower electronic states, and its standard one lowered none of 180 such states. In 139 defects, VASP's r²SCAN levels on the same structures differed by 0.02 eV on average (0.8% of the first layer's HSE06 gap). In 73 cases drawn at random, a wider search from another seed found a passivated form over 0.1 eV lower in r²SCAN for 21, by up to 3.44 eV (74% of its binding energy). In 69 cases, VASP's r²SCAN binding energy on the same structures differed by 0.03 eV on average (0.5%).", "notes": ["In HSE06 the valence band of amorphous Si₃N₄ reaches into the gap of GaN, to 0.31 eV, so a level or a Fermi level under that lies in that band.", "Bare: The defect may have further levels in its own layer's wider gap, since a charge whose orbital lies in the bands of GaN can't be kept on it here.", "Bare: At a level outside the gap of GaN, one of the two charges would in time give its carrier to those bands. It stays at the defect here, since this thin cell's gap is wider or its own atoms hold it.", "With the passivant: Other charges were tried only in r²SCAN, which gave none that HSE06 took up. This cell can't show a shallow level.", "With the passivant: The defect may have further levels in its own layer's wider gap, since a charge whose orbital lies in the bands of GaN can't be kept on it here."], "conventions": "Edges, levels and orbitals count from each functional's own valence edge of GaN, where that layer comes nearest to the bare defect. A built-in field makes that edge vary with depth, which moves any energy that changes the charge. A binding energy is what it takes to remove the passivant, and a reaction energy is negative where passivation gives energy off. A solid element has its r²SCAN structure, a dense k-mesh, and no spin unless it's Cr, Mn, Fe, Co or Ni. An energy at an edge or at mid-gap has the Fermi level there in GaN, and each defect in its lowest held charge. Atoms keep their numbers in the clean stack, added ones follow those, and z runs across the layers. Each near atom is at its periodic image nearest the defect, so a bond may cross the cell's edge. An IAO charge is an atom's charge in our DFT code's intrinsic atomic orbitals.", "band_edges_eV": {"HSE06": {"GaN": {"valence": 0.0, "conduction": 3.21}, "amorphous Si₃N₄": {"valence": 0.31, "conduction": 4.76}}, "HISS": {"GaN": {"valence": 0.0, "conduction": 4.06}, "amorphous Si₃N₄": {"valence": 0.24, "conduction": 5.52}}, "TASK": {"GaN": {"valence": 0.0, "conduction": 3.11}, "amorphous Si₃N₄": {"valence": 0.4, "conduction": 4.91}}, "r²SCAN": {"GaN": {"valence": 0.0, "conduction": 2.36}, "amorphous Si₃N₄": {"valence": 0.4, "conduction": 3.95}}, "G₀W₀ from HSE06, in the bulk crystal, on HSE06's scale, with no like correction to the defect's levels": {"known_error": "G₀W₀'s edges aren't shown to be better than the hybrids'. It has no vertex terms or vibrations, its gap of Si is 1.41 eV, or 26% over the 1.12 measured at room temperature, and a start from r²SCAN made seven crystals' gaps 6 to 15% narrower.", "GaN": {"valence": -0.8, "conduction": 3.11}}}, "reaction_energy_at_mid-gap_eV": {"exchanging atoms with α-rhombohedral B and Si": {"HSE06": 0.51, "HISS": 0.53, "r²SCAN": 0.36}}, "effect on the gap of GaN": {"bare, it has a deep level in the gap; with the passivant, it is neutral across the gap": ["HSE06", "HISS"], "bare, it has the charge +1 across the gap, as a fixed charge or an ionised donor; with the passivant, it is neutral across the gap": ["r²SCAN"]}, "lowest_held_charges_as_the_Fermi_level_rises_through_that_gap": {"bare": {"HSE06": ["+1", "0"], "HISS": ["+1", "0", "−1"], "TASK": ["+1", "0", "−1"], "r²SCAN": ["+1"]}, "passivated": {"HSE06": ["0"], "HISS": ["0"], "r²SCAN": ["0"]}}, "charge_transition_levels_eV": {"bare": {"+1/0": {"HSE06": 3.06, "HISS": 3.36, "TASK": 2.65, "r²SCAN": 2.37}, "0/−1": {"HSE06": 3.23, "HISS": 3.79, "TASK": 3.09, "r²SCAN": 2.71}}, "passivated": "No deep level was found."}, "agreement_of_the_functionals": {"all_give_the_reaction_with_the_elements_one_sign": true, "all_give_one_effect_on_the_gap": false}, "bare_at_mid-gap_in_HSE06": [{"charge": "+1", "net_spin_moment_mu_B": 0, "atoms": [{"atom": "Si167", "bonds_angstrom": {"N259": 1.722, "N248": 1.754, "N8": 1.776, "N7": 1.936}, "bond_angles_degrees": [93.6, 105.9, 110.9, 113.9, 115.3, 115.9], "iao_charge": 1.46, "iao_charge_in_the_clean_stack": 1.28}], "new_bonds_angstrom": {"N7–Si167": 1.94}, "largest_move_of_a_host_atom_angstrom": {"within 5 Å": 1.27, "beyond": 0.14}, "included_correction_for_periodic_images_eV": 0.1}], "passivated_in_HSE06": [{"charge": "0", "net_spin_moment_mu_B": 0, "atoms": [{"atom": "B293", "bonds_angstrom": {"N259": 1.484, "N8": 1.505, "N248": 1.54}, "bond_angles_degrees": [117.6, 120.4, 121.9], "iao_charge": 0.45}], "new_bonds_angstrom": {"N8–B293": 1.51, "N248–B293": 1.54, "N259–B293": 1.48}, "largest_move_of_a_host_atom_angstrom": {"within 5 Å": 0.24, "beyond": 0.13}, "included_correction_for_periodic_images_eV": 0.0, "near_atoms_angstrom": {"B293": [0.0, 0.0, 0.0], "N259": [-1.22, -0.6, -0.59], "N8": [-0.08, 0.49, 1.42], "N248": [1.3, 0.08, -0.82], "Ga20": [-0.56, -1.27, 2.24], "Si195": [-1.04, -0.79, -2.29], "Si189": [1.12, -0.1, -2.61], "Ga26": [1.57, 1.12, 2.24], "Si219": [2.97, 0.19, -0.24], "Si188": [-2.48, -1.77, -0.04], "N273": [-0.55, 0.74, -2.91], "N7": [0.75, -2.47, 1.64], "Ga23": [-1.48, 1.77, 2.11], "N235": [0.44, -1.68, -2.75], "N10": [2.94, -0.03, 1.53], "N4": [-2.41, -1.72, 1.68], "H174": [2.0, 3.08, 0.74]}}], "charges_tried_and_not_held_with_the_passivant": {"r²SCAN": {"+2": "a hole lay in the stack's own filled states, wholly or in part", "+1": "a hole lay in the stack's own filled states, wholly or in part", "−2": "an electron lay in the stack's own empty states, wholly or in part"}}, "run_times": ["r²SCAN relaxation in our DFT code, 7 runs (291 to 292 atoms): 60 to 322 s each on 16 vCPUs (AMD EPYC).", "search of the defect's forms with the learned potential PET-MAD, 2 runs (291 atoms): 236 to 262 s each on 16 vCPUs (AMD EPYC, Intel Xeon).", "r²SCAN single point with a search for lower states in our DFT code, 4 runs (291 to 292 atoms): 124 to 329 s each on 16 vCPUs (AMD EPYC, Intel Xeon).", "r²SCAN rough single points on the proposed forms in our DFT code, 3 runs (291 atoms): 118 to 202 s each on 16 vCPUs (AMD EPYC, Intel Xeon).", "HSE06 relaxation in our DFT code (292 atoms): 520 s on 16 vCPUs (AMD EPYC).", "HSE06 single point with a search for lower states in our DFT code (292 atoms): 599 s on 32 vCPUs (AMD EPYC).", "HSE06 relaxation in our DFT code, 3 runs (291 atoms): 21 to 39 s each on one H200.", "HSE06 single point with a search for lower states in our DFT code, 3 runs (291 atoms): 36 to 51 s each on one H200.", "HISS single point with a search for lower states in our DFT code, 3 runs (291 atoms): 60 to 78 s each on one H200.", "HISS single point with a search for lower states in our DFT code (292 atoms): 620 s on 32 vCPUs (AMD EPYC).", "TASK single point with a search for lower states in our DFT code, 4 runs (291 to 292 atoms): 135 to 543 s each on 16 vCPUs (AMD EPYC, Intel Xeon).", "r²SCAN relaxation in our DFT code, 7 runs (291 atoms): 12 to 39 s each on one H100.", "r²SCAN single point with a search for lower states in our DFT code (291 atoms): 19 s on one H100.", "HSE06 relaxation in our DFT code (291 atoms): 17 s on one H100.", "HSE06 single point with a search for lower states in our DFT code (291 atoms): 41 s on one H100.", "HISS single point with a search for lower states in our DFT code (291 atoms): 53 s on one H100."]}